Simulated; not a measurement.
{"material": "amorphous SiO₂/largely crystalline HfO₂ with an oxide layer of 50% Ba and 50% Dy", "family": "dipole layers between amorphous silica and largely crystalline hafnia", "design": {"dopant": "Dy", "codopant": "Ba", "share": 50}, "added_cations_1e14_per_cm2": {"Ba": 3.63, "Dy": 3.63}, "method": "Learned potentials made this structure. NEP89 quenched the two films, and PET-MAD relaxed them, and then, with every mass set to 25 u, melted the middle of the stack at 5000 K, held it at 3200 K for 4.5 ps, cooled it to 1400 K in 9 ps and then to 100 K, and relaxed it. r²SCAN in our DFT code at 500 eV (PAW, Γ point, dipole correction) then relaxed it for up to 12 steps, towards 0.12 eV/Å. Atoms tagged 0 stayed where the potentials put them, and those tagged 2 moved as one body. The undoped stacks' and crystalline oxides' values were calculated beforehand in our DFT code, with the same PAW files. A threshold shift is the vacuum step of a blank, which is the same stack with a layer of HfO₂, less this stack's. The learned potential is poor for open 4f shells, so it melted Y in place of Dy, and only the DFT relaxation tells the two apart. There Dy is trivalent, with its 4f electrons held in the core, so their levels are left out of the gap.", "check_against_measurements": "This method missed its check: for six elements, differences between mean shifts were 0.32 V off, where 0.25 was allowed and predicting no change gives 0.44. That supports a large change's direction, and not its size. The other quantities are unchecked. No measured shift was compared for Ba. Measured with Dy alone, in other stacks: about −0.25 V from a 1 nm cap, of which an unknown share reached the interface (Van Elshocht et al., Journal of Vacuum Science and Technology B 27, 209, 2009).", "limits": "There is no silicon channel, gate metal or fixed charge, and the layer was put at the interface by hand. The potentials have no explicit long-range electrostatics. PET-MAD's energies favour large dipoles more than r²SCAN's do, so it probably exaggerates differences between layers. The slab's free faces can set its gap. The melt's height is fixed by an assumed volume for each oxide, which the added thickness mostly repeats.", "note": "This is one small glass. Its step scatters from glass to glass by 0.6 to 1.2 V, depending on the layer, so only the mean of many is a prediction. A state's shares are as our DFT code divides it among the atoms, and another division would give other shares.", "caution": "Some of these results are doubtful; see the notes after them.", "zero_of_the_shifts": "The blank only adds HfO₂ to HfO₂, which should shift nothing, yet its vacuum step lies 0.26 ± 0.05 V from that of the stack with no layer, for an unknown cause. So the zero of these shifts is unsure by about that much, and those from the blank were mostly more negative than the measured ones.", "threshold_shift_of_all_cells_V": {"mean": -0.98, "standard_error": 0.08, "cells": 128, "mean_from_the_stack_with_no_layer": -0.715}, "r2SCAN": {"vacuum_step_hafnia_less_silica_eV": 0.243, "slab_gap_eV": 3.539, "highest_filled_state_shares": {"O": 0.94, "Si": 0.0, "Hf": 0.04, "Dy": 0.01, "Ba": 0.01}, "lowest_empty_state_shares": {"O": 0.62, "Si": 0.37, "Hf": 0.01, "Dy": 0.0, "Ba": 0.0}, "threshold_shift_V": -1.736, "largest_force_left_eV_per_angstrom": 0.111, "dopants": {"Ba": {"effective_coordination_number": 5.53, "oxygen_bond_angstrom": 2.738, "share_of_its_oxygens_on_Si": 0.47, "share_of_its_oxygens_on_Hf": 0.68}, "Dy": {"effective_coordination_number": 6.03, "oxygen_bond_angstrom": 2.284, "share_of_its_oxygens_on_Si": 0.1, "share_of_its_oxygens_on_Hf": 0.9}}, "Si_O_Si_bridges": 42, "oxygens_on_one_Si": 11, "O_O_bonds": 0}, "HSE06_on_that_structure": {"vacuum_step_hafnia_less_silica_eV": 0.178, "slab_gap_eV": 4.553}, "structure_from_the_learned_potentials": {"cell_angstrom": [10.5, 10.5, 30.0], "elements": "O Si Si O O Si Si O O Si O O Si O O O O O Si O O O O O O O O O Si O O Si O O O Si Si O O O Si O O O Si O O Si O O Si Si Si O Si O O O O Si O O Si Si Si O Si Si O O O O Hf Hf O Hf Hf O O O Hf Hf O O O O O O O O O O Hf O O O Hf Hf Hf O O O O O O Hf O Hf O O O O O O O O O Hf Hf Hf O O O Hf O O O Hf O O Hf Hf Hf O O Hf O O Hf O O Hf O Hf O Dy Dy Dy O O O O Ba O O Ba Ba Ba O Dy O O", "tags": "100010111110100100110000101010101110111100001000010111000110101000100110121112112212122212122221121221112221121211222221211111121211212222111122111111111111111111", "positions_angstrom": [[9.534, 1.56, 12.311], [2.773, 7.508, 6.365], [5.548, 6.995, 7.17], [3.584, 1.217, 8.11], [3.063, 2.214, 10.49], [3.217, 6.475, 8.876], [8.827, 5.171, 10.499], [1.565, 2.199, 12.717], [3.443, 9.138, 12.389], [4.65, 9.618, 11.474], [8.493, 2.228, 9.772], [2.497, 7.604, 7.965], [9.552, 2.495, 10.989], [8.548, 8.969, 6.208], [0.393, 4.509, 6.944], [0.606, 10.5, 13.841], [6.854, 7.806, 7.681], [10.115, 5.268, 9.307], [4.166, 1.45, 9.628], [10.402, 2.462, 14.729], [9.142, 8.653, 8.778], [6.147, 5.694, 6.408], [2.276, 0.732, 5.978], [8.913, 0.657, 7.745], [2.129, 4.414, 11.519], [10.33, 0.14, 5.6], [6.882, 5.179, 16.858], [8.212, 4.478, 7.651], [0.252, 1.545, 13.467], [4.796, 1.503, 5.828], [0.532, 2.518, 10.335], [2.027, 4.667, 6.898], [3.008, 6.64, 10.454], [4.227, 10.432, 10.158], [5.533, 2.311, 10.06], [0.05, 9.358, 9.198], [5.809, 3.943, 9.882], [5.803, 8.5, 10.991], [5.902, 10.479, 12.226], [8.746, 6.574, 11.253], [6.69, 4.342, 7.108], [7.545, 0.778, 5.484], [4.416, 7.71, 6.213], [2.776, 3.269, 6.488], [7.011, 9.649, 11.24], [5.593, 3.934, 8.251], [2.401, 5.958, 5.93], [9.656, 5.201, 7.76], [9.346, 6.672, 7.149], [8.327, 9.05, 11.908], [8.824, 0.057, 6.213], [1.835, 2.843, 11.253], [8.965, 7.64, 12.498], [0.562, 9.542, 10.618], [1.202, 10.078, 6.305], [2.55, 5.073, 8.386], [4.798, 6.534, 8.53], [9.315, 4.018, 11.533], [4.725, 4.703, 10.808], [6.364, 1.635, 6.241], [7.275, 4.667, 10.142], [6.475, 1.238, 7.823], [8.453, 5.385, 17.423], [3.366, 1.736, 6.595], [7.773, 1.135, 8.807], [0.888, 9.844, 7.896], [3.426, 5.444, 11.518], [8.456, 7.984, 7.473], [6.737, 3.186, 5.996], [3.606, 6.002, 12.977], [7.383, 10.47, 9.894], [1.851, 8.677, 5.712], [4.574, 8.424, 20.401], [4.586, 2.096, 24.09], [4.547, 4.127, 18.312], [9.446, 0.694, 19.14], [1.928, 5.866, 19.373], [2.835, 0.948, 24.514], [2.808, 4.696, 20.804], [2.914, 9.85, 20.885], [2.833, 10.014, 22.987], [6.338, 10.012, 22.985], [5.063, 2.522, 15.062], [4.585, 3.349, 22.508], [8.043, 9.662, 18.578], [6.338, 8.639, 24.455], [9.836, 8.638, 24.466], [8.096, 8.601, 22.503], [1.786, 7.991, 14.98], [2.833, 6.2, 24.515], [2.355, 4.083, 15.93], [4.586, 0.624, 22.699], [9.833, 4.758, 22.991], [8.085, 5.877, 22.695], [6.336, 0.947, 24.513], [5.79, 0.95, 17.12], [1.236, 8.698, 20.29], [4.585, 7.347, 24.087], [3.912, 3.164, 16.55], [1.077, 8.601, 22.503], [8.088, 3.351, 22.506], [9.886, 4.519, 20.94], [6.305, 4.239, 20.82], [6.255, 9.646, 20.771], [1.084, 0.628, 22.698], [2.832, 4.76, 22.993], [4.584, 5.874, 22.7], [0.929, 3.019, 20.433], [2.764, 2.218, 20.593], [6.337, 3.389, 24.461], [0.858, 1.489, 18.98], [8.087, 0.628, 22.695], [1.123, 4.118, 18.719], [9.681, 2.001, 20.711], [1.084, 3.349, 22.511], [2.831, 8.64, 24.455], [6.335, 6.199, 24.514], [8.087, 2.094, 24.089], [6.335, 4.761, 22.99], [4.453, 3.378, 20.355], [4.586, 8.599, 22.503], [8.443, 4.345, 18.675], [7.656, 1.702, 19.366], [6.26, 0.261, 18.938], [0.316, 7.039, 19.685], [9.894, 9.62, 20.564], [9.521, 1.225, 17.198], [8.087, 7.347, 24.086], [5.925, 7.095, 19.551], [9.831, 3.386, 24.465], [5.453, 0.52, 15.237], [5.349, 6.068, 17.905], [1.082, 7.348, 24.088], [2.849, 7.347, 20.502], [9.832, 6.195, 24.516], [9.836, 10.009, 22.989], [9.835, 0.944, 24.516], [1.083, 5.875, 22.7], [1.602, 8.89, 13.291], [4.136, 9.607, 15.201], [1.715, 9.294, 18.426], [8.196, 3.448, 20.393], [2.835, 3.389, 24.466], [1.084, 2.094, 24.093], [4.53, 9.473, 18.658], [0.711, 2.74, 16.964], [2.942, 0.669, 19.046], [3.162, 8.431, 16.783], [4.985, 1.614, 19.671], [0.086, 7.715, 12.751], [8.527, 6.941, 17.907], [9.547, 4.777, 16.372], [9.002, 9.041, 15.987], [5.065, 7.294, 16.45], [2.784, 1.692, 17.056], [7.879, 2.652, 15.842], [5.552, 7.404, 13.999], [0.962, 5.311, 14.255], [8.226, 7.282, 13.856], [8.276, 7.95, 19.882], [7.251, 10.461, 14.926], [3.205, 6.472, 17.989]]}, "structure_after_r2SCAN": {"cell_angstrom": [10.5, 10.5, 30.0], "elements": "O Si Si O O Si Si O O Si O O Si O O O O O Si O O O O O O O O O Si O O Si O O O Si Si O O O Si O O O Si O O Si O O Si Si Si O Si O O O O Si O O Si Si Si O Si Si O O O O Hf Hf O Hf Hf O O O Hf Hf O O O O O O O O O O Hf O O O Hf Hf Hf O O O O O O Hf O Hf O O O O O O O O O Hf Hf Hf O O O Hf O O O Hf O O Hf Hf Hf O O Hf O O Hf O O Hf O Hf O Dy Dy Dy O O O O Ba O O Ba Ba Ba O Dy O O", "tags": "100010111110100100110000101010101110111100001000010111000110101000100110121112112212122212122221121221112221121211222221211111121211212222111122111111111111111111", "positions_angstrom": [[9.549, 1.409, 12.077], [2.773, 7.508, 6.365], [5.548, 6.995, 7.17], [3.584, 1.217, 8.11], [3.127, 2.096, 10.485], [3.217, 6.475, 8.876], [8.831, 5.121, 10.469], [1.564, 2.016, 12.566], [3.427, 8.997, 12.031], [4.726, 9.48, 11.308], [8.514, 2.28, 9.67], [2.497, 7.604, 7.965], [9.602, 2.475, 10.869], [8.548, 8.969, 6.208], [0.393, 4.509, 6.944], [0.629, 10.293, 13.611], [6.854, 7.806, 7.681], [10.115, 5.268, 9.307], [4.242, 1.401, 9.598], [10.341, 2.225, 14.491], [9.142, 8.653, 8.778], [6.147, 5.694, 6.408], [2.276, 0.732, 5.978], [8.913, 0.657, 7.745], [2.17, 4.314, 11.483], [10.33, 0.14, 5.6], [6.81, 4.893, 16.276], [8.212, 4.478, 7.651], [0.242, 1.324, 13.247], [4.796, 1.503, 5.828], [0.578, 2.536, 10.206], [2.027, 4.667, 6.898], [2.993, 6.587, 10.447], [4.442, 10.366, 9.999], [5.586, 2.286, 10.045], [0.05, 9.358, 9.198], [5.82, 3.917, 9.88], [5.947, 8.426, 10.876], [5.913, 10.351, 12.198], [8.685, 6.56, 11.113], [6.69, 4.342, 7.108], [7.545, 0.778, 5.484], [4.416, 7.71, 6.213], [2.776, 3.269, 6.488], [7.108, 9.584, 11.228], [5.593, 3.934, 8.251], [2.401, 5.958, 5.93], [9.656, 5.201, 7.76], [9.346, 6.672, 7.149], [8.426, 8.985, 11.878], [8.824, 0.057, 6.213], [1.874, 2.755, 11.174], [9.127, 7.552, 12.347], [0.586, 9.606, 10.595], [1.202, 10.078, 6.305], [2.55, 5.073, 8.386], [4.798, 6.534, 8.53], [9.345, 3.969, 11.492], [4.735, 4.672, 10.793], [6.364, 1.635, 6.241], [7.276, 4.623, 10.142], [6.475, 1.238, 7.823], [8.351, 5.13, 16.96], [3.366, 1.736, 6.595], [7.773, 1.135, 8.807], [0.888, 9.844, 7.896], [3.422, 5.386, 11.503], [8.456, 7.984, 7.473], [6.737, 3.186, 5.996], [3.622, 5.966, 12.944], [7.454, 10.495, 9.929], [1.851, 8.677, 5.712], [4.501, 8.056, 19.912], [4.543, 1.678, 23.565], [4.556, 3.731, 17.824], [9.422, 0.289, 18.699], [1.99, 5.422, 18.73], [2.792, 0.53, 23.99], [2.768, 4.294, 20.26], [2.851, 9.394, 20.384], [2.79, 9.595, 22.462], [6.296, 9.594, 22.46], [5.148, 2.148, 14.492], [4.543, 2.931, 21.984], [7.966, 9.326, 18.105], [6.295, 8.221, 23.93], [9.793, 8.22, 23.942], [8.054, 8.183, 21.979], [1.684, 7.787, 14.775], [2.791, 5.782, 23.991], [2.486, 3.531, 15.513], [4.543, 0.206, 22.175], [9.79, 4.34, 22.466], [8.042, 5.459, 22.171], [6.294, 0.529, 23.988], [5.688, 0.695, 16.565], [1.178, 8.201, 19.75], [4.542, 6.928, 23.562], [4.051, 2.6, 16.103], [1.035, 8.182, 21.979], [8.045, 2.933, 21.982], [9.832, 4.134, 20.388], [6.279, 3.852, 20.305], [6.258, 9.225, 20.228], [1.042, 0.21, 22.173], [2.79, 4.342, 22.469], [4.542, 5.456, 22.176], [0.904, 2.641, 19.926], [2.744, 1.836, 20.134], [6.294, 2.97, 23.937], [0.853, 1.065, 18.557], [8.045, 0.209, 22.17], [1.122, 3.672, 18.169], [9.63, 1.629, 20.209], [1.042, 2.931, 21.986], [2.789, 8.222, 23.93], [6.293, 5.781, 23.989], [8.045, 1.676, 23.564], [6.293, 4.343, 22.466], [4.427, 2.995, 19.852], [4.544, 8.181, 21.979], [8.34, 3.902, 18.048], [7.632, 1.35, 18.778], [6.208, -0.071, 18.346], [0.408, 6.556, 19.003], [9.848, 9.184, 20.067], [9.6, 0.721, 16.752], [8.044, 6.928, 23.562], [5.806, 6.683, 19.144], [9.788, 2.968, 23.94], [5.55, 0.141, 14.602], [5.341, 5.729, 17.444], [1.039, 6.93, 23.563], [2.851, 6.906, 19.9], [9.79, 5.777, 23.991], [9.793, 9.59, 22.464], [9.793, 0.525, 23.991], [1.04, 5.457, 22.175], [1.71, 8.719, 13.099], [4.18, 9.258, 14.641], [1.671, 8.922, 17.951], [8.159, 3.08, 19.846], [2.793, 2.971, 23.941], [1.042, 1.676, 23.568], [4.497, 9.133, 18.168], [0.882, 2.172, 16.535], [2.908, 0.265, 18.648], [3.246, 8.182, 16.362], [4.964, 1.225, 19.187], [0.249, 7.572, 12.39], [8.282, 6.593, 17.645], [9.49, 4.775, 15.885], [9.208, 8.672, 15.783], [5.212, 7.152, 16.16], [2.85, 1.138, 16.59], [7.906, 2.316, 15.647], [5.887, 6.966, 13.844], [0.945, 5.14, 14.223], [8.525, 7.076, 13.726], [7.98, 7.713, 19.556], [7.332, 9.988, 14.627], [3.226, 6.084, 17.322]]}, "notes_on_the_results": {"known_limit": "Where our DFT code holds a lanthanide's 4f shell in the core, it uses pslibrary's PAW files with an added f projector. That projector was set by agreement with VASP, so a repeat in VASP isn't wholly independent. "}, "run_times": ["melt and quench of 2 cells with the learned potential PET-MAD, 64 runs (162 atoms): 2,044 to 5,319 s each on 4 vCPUs (AMD EPYC, Intel Xeon).", "r²SCAN relaxation in our DFT code, 128 runs (162 atoms): 120 to 1,355 s each on 16 vCPUs (AMD EPYC, Intel Xeon).", "HSE06 single point in our DFT code, 4 runs (162 atoms): 487 to 841 s each on 16 vCPUs (AMD EPYC)."]}